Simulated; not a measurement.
{"formula": "Y2MnFeO6", "space_group": "P2_1/c", "property": "relaxed structure and formation energy", "method": {"name": "r²SCAN+U (U = 1.7 eV on Mn and 2.5 eV on Fe)", "program": "dft", "known_error": "On oxides and halides with a U in our tests, it missed measured formation enthalpies by 0.03 eV per atom and volumes by 1% on average. Its competing phases and elements may have used any of our builds. Put on one zero, their energies agreed within 0.13 meV per atom in nine of ten, but about one magnetic run in fifty ended in another state."}, "notes": ["A learned potential took the relaxation's first steps, and DFT finished it. No distortion of lower symmetry was looked for, except any that an order of spins or orbitals brings, so the crystal may be unstable against one.", "The hull is built from a list of measured and predicted phases of these elements, in the same method. Most of those were relaxed by a learned potential and then loosely by DFT, which in a few left the potential's cell as it was.", "The energies of the metals with a U, and of O₂, F₂ and Cl₂, each have a shift that is fitted to measured formation enthalpies.", "A label such as O1 counts that element's sites, in the structure's order.", "The formation energy is relative to hcp Y (ferromagnetic in r²SCAN, unlike the real metal; the moments lower that metal by about 40 meV per Y atom), Mn's fitted energy, Fe's fitted energy and O₂'s fitted energy.", "Our list of phases has no other structure of this formula, so none was compared.", "The relaxed crystal is itself among the listed phases, one from the Materials Project.", "In our tests on oxides, the gap in r²SCAN with a U missed measured ones by 0.5 eV on average, and was about as often too wide as too narrow.", "r²SCAN+U can choose the wrong magnetic order, or give one to a crystal that really has none."], "caution": "Some of these results are doubtful; see the notes after them.", "structure": {"cell": {"a": 5.284, "b": 5.718, "c": 9.114, "beta": 124.88}, "sites": [["Y", "4e", 0.2706, 0.0765, 0.751], ["Mn", "2a", 0, 0, 0], ["Fe", "2d", 0.5, 0, 0.5], ["O", "4e", 0.1308, 0.0388, 0.2431], ["O", "4e", 0.2563, 0.6813, 0.0589], ["O", "4e", 0.3597, 0.187, 0.0537]], "relaxed_in": "r²SCAN+U (U = 1.7 eV on Mn and 2.5 eV on Fe)", "before_relaxation": {"source": "a calculated one from the Materials Project", "space_group": "P2_1/c", "cell": {"a": 5.349, "b": 5.793, "c": 9.264, "beta": 124.91}, "sites": [["Y", "4e", 0.2687, 0.077, 0.7499], ["Mn", "2a", 0, 0, 0], ["Fe", "2d", 0.5, 0, 0.5], ["O", "4e", 0.1314, 0.0389, 0.2453], ["O", "4e", 0.2578, 0.6775, 0.0595], ["O", "4e", 0.3605, 0.1865, 0.0548]]}}, "values": {"formation_energy_eV_per_atom": -2.938, "energy_above_hull_meV_per_atom": 20, "band_gap_eV": 0.96, "gap_is_direct": false, "least_direct_gap_eV": 1.33, "density_g_per_cm3": 5.65, "volume_Å3_per_atom": 11.3, "magnetic_order": "antiferromagnetic", "kind_of_order_is_decided_in_this_method": true, "net_moment_μB_per_formula_unit": 0.0, "dimensions_of_bonding": 3, "is_polar": false, "nearest_neighbours_Å": {"Mn–O": 1.92, "Fe–O": 1.95, "Y–O": 2.25}, "neighbours": {"Y": "8 O at 2.25 to 2.66 Å [1 more O at 3.20 Å]", "Mn": "6 O (2 at 1.92, 2 at 1.98 and 2 at 2.15 Å) [MnO₆ octahedron, uneven bonds]", "Fe": "6 O (2 at 1.95, 2 at 2.03 and 2 at 2.10 Å) [FeO₆ octahedron, angles 87 to 93°]", "O1": "1 Mn at 1.92 Å, 1 Fe at 2.03 Å and 2 Y at 2.25 and 2.31 Å", "O2": "1 Fe at 1.95 Å, 1 Mn at 2.15 Å and 3 Y (1 at 2.26, 1 at 2.49 and 1 at 2.66 Å)", "O3": "1 Mn at 1.98 Å, 1 Fe at 2.10 Å and 3 Y (1 at 2.30, 1 at 2.50 and 1 at 2.60 Å)"}, "shortest_distances_of_other_pairs_Å": {"Y–Fe": 3.06, "Y–Mn": 3.07, "Mn–Fe": 3.74, "Y–Y": 3.76}, "lowest_mixture_of_other_formulas": [{"formula": "YFeO3", "space_group": "Pnma", "share_of_atoms": 0.5, "formation_energy_eV_per_atom": -2.871, "structure_is_from": "the Materials Project"}, {"formula": "YMnO3", "space_group": "P6_3cm", "share_of_atoms": 0.5, "formation_energy_eV_per_atom": -3.046, "structure_is_from": "the Materials Project"}], "energy_above_that_mixture_meV_per_atom": 20}, "notes_on_the_results": {"notes": ["Through its 8 O, Y shares faces with 1 Mn and 1 Fe, edges with 4 Y, 2 Mn and 2 Fe, and corners with 6 Y, 1 Mn and 1 Fe. Through its 6 O, Mn shares faces with 2 Y, edges with 4 Y, and corners with 2 Y and 6 Fe. Through its 6 O, Fe shares faces with 2 Y, edges with 4 Y, and corners with 2 Y and 6 Mn.", "Occupations of the d shells' natural orbitals, out of 1 for each spin, with U = 2.5 eV on Fe and 1.7 eV on Mn: Mn, majority 1.00, 0.99 × 2, 0.97, 0.46 and minority 0.25, 0.17, 0.09, 0.08, 0.07; Fe, majority 1.00 × 3, 0.99, 0.98 and minority 0.30, 0.23, 0.12, 0.11, 0.08.", "The electrons with a U may settle in several states, and this is the lowest that a search found in this cell.", "The band gap is indirect, from the zone-boundary point k = (0.5, 0, −0.5) to the zone-boundary point k = (0.5, 0.5, 0). The least direct gap lies at a point near k = (0.32, 0.26, 0.17). Here k is in the reciprocal axes of the conventional cell."]}, "run_times": {"relaxation_and_ground_state": ["r²SCAN+U single point, 19 runs (spin-polarised): from 13 s (20 atoms, 24 k-points, light settings) to 3.1 min (40 atoms, 30 k-points, light settings) on 4 vCPUs, summing to 19 min.", "r²SCAN+U single point, 14 runs (spin-polarised): from 6 s (20 atoms, 60 k-points, light settings) to 80 s (40 atoms, 100 k-points) on 16 vCPUs, summing to 4.8 min.", "r²SCAN+U single point, 2 runs (40 atoms, 32 k-points, spin-polarised, light settings): 4 s each on one H100 GPU.", "r²SCAN+U search for the lowest filling of the orbitals, 3 runs (20 atoms, 12 k-points, spin-polarised, light settings): 12 to 35 s each on 4 vCPUs, summing to 73 s.", "r²SCAN+U relaxation, 4 runs (spin-polarised): from 32 s (20 atoms, 90 k-points, 6 steps) to 1.9 min (40 atoms, 24 k-points, 6 steps) on 4 vCPUs, summing to 4.5 min.", "r²SCAN+U relaxation, 2 runs (spin-polarised): 37 s (20 atoms, 90 k-points, 9 steps) and 48 s (40 atoms, 50 k-points, 2 steps) on 16 vCPUs (AMD EPYC).", "r²SCAN+U single point with band energies (20 atoms, 200 k-points, bands at 162 k-points, spin-polarised): 50 s on 16 vCPUs (Intel Xeon).", "r²SCAN+U single point with band energies (20 atoms, 200 k-points, bands at 68 k-points, spin-polarised): 1.8 min on 4 vCPUs (Intel Xeon 6975P-C).", "Together these used 3.6 vCPU-hours and 7 s of an H100."]}}